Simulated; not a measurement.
{"material": "amorphous SiO₂/largely crystalline HfO₂ with an oxide layer of 75% Ac and 25% Ce", "family": "dipole layers between amorphous silica and largely crystalline hafnia", "design": {"dopant": "Ac", "codopant": "Ce", "share": 25}, "added_cations_1e14_per_cm2": {"Ac": 5.44, "Ce": 1.81}, "method": "Learned potentials made this structure. NEP89 quenched the two films, and PET-MAD relaxed them, and then, with every mass set to 25 u, melted the middle of the stack at 5000 K, held it at 3200 K for 4.5 ps, cooled it to 1400 K in 9 ps and then to 100 K, and relaxed it. r²SCAN at 500 eV (PAW, Γ point, dipole correction) then relaxed it for up to 12 steps, towards 0.12 eV/Å. Atoms tagged 0 stayed where the potentials put them, and those tagged 2 moved as one body. The undoped stacks' and crystalline oxides' values were calculated beforehand in the DFT code, with the same PAW files. A threshold shift is the vacuum step of a blank, which is the same stack with a layer of HfO₂, less this stack's.", "check_against_measurements": "This method missed its check: for six elements, differences between mean shifts were 0.32 V off, where 0.25 was allowed and predicting no change gives 0.44. That supports a large change's direction, and not its size. The other quantities are unchecked. No measured shift was compared for Ac. No measured shift was compared for Ce.", "limits": "There is no silicon channel, gate metal or fixed charge, and the layer was put at the interface by hand. The potentials have no explicit long-range electrostatics. PET-MAD's energies favour large dipoles more than r²SCAN's do, so it probably exaggerates differences between layers. The slab's free faces can set its gap. The melt's height is fixed by an assumed volume for each oxide, which the added thickness mostly repeats.", "note": "This is one small glass. Its step scatters from glass to glass by 0.6 to 1.2 V, depending on the layer, so only the mean of many is a prediction. A state's shares are as the DFT code divides it among the atoms, and another division would give other shares.", "zero_of_the_shifts": "The blank only adds HfO₂ to HfO₂, which should shift nothing, yet its vacuum step lies 0.26 ± 0.05 V from that of the stack with no layer, for an unknown cause. So the zero of these shifts is unsure by about that much, and those from the blank were mostly more negative than the measured ones.", "threshold_shift_of_all_cells_V": {"mean": -0.518, "standard_error": 0.067, "cells": 126, "mean_from_the_stack_with_no_layer": -0.249}, "r2SCAN": {"vacuum_step_hafnia_less_silica_eV": -1.054, "slab_gap_eV": 1.087, "highest_filled_state_shares": {"O": 0.89, "Si": 0.01, "Hf": 0.02, "Ac": 0.08, "Ce": 0.0}, "lowest_empty_state_shares": {"O": 0.03, "Si": 0.0, "Hf": 0.0, "Ac": 0.0, "Ce": 0.97}, "threshold_shift_V": -0.117, "largest_force_left_eV_per_angstrom": 0.493, "dopants": {"Ac": {"effective_coordination_number": 5.62, "oxygen_bond_angstrom": 2.521, "share_of_its_oxygens_on_Si": 0.33, "share_of_its_oxygens_on_Hf": 0.58}, "Ce": {"effective_coordination_number": 3.03, "oxygen_bond_angstrom": 2.078, "share_of_its_oxygens_on_Si": 0.57, "share_of_its_oxygens_on_Hf": 0.29}}, "Si_O_Si_bridges": 41, "oxygens_on_one_Si": 14, "O_O_bonds": 0}, "structure_from_the_learned_potentials": {"cell_angstrom": [10.5, 10.5, 30.0], "elements": "O O O O O Si Si O O O O O O O Si O O Si O O O Si Si Si Si O O Si O O O Si O Si O O O O O O O Si O O O Si O Si O O Si Si O O Si O Si O O Si Si O O O Si O Si O O Si O Si Hf Hf Hf Hf Hf O O O O Hf O O Hf O Hf Hf Hf O O O O Hf O Hf O O O O O O O O O O O O O O O Hf Hf O Hf O Hf O O O Hf O Hf O O O O Hf O Hf O Hf Hf Hf O O O O O O O O O Hf O O O Ac O O O O Ce Ac O Ac O Ac O O Ac O O Ac Ce", "tags": "111011110011111000011110100010110000011011011000010000010010110001100001212121212122212122111222111222212211211212212212111122111111212212212211111111111111111111111", "positions_angstrom": [[4.317, 7.642, 12.875], [2.595, 7.626, 10.72], [2.141, 4.623, 10.271], [6.349, 4.383, 5.967], [6.866, 9.122, 9.255], [2.799, 7.48, 12.333], [2.413, 4.438, 11.88], [2.319, 5.95, 12.587], [3.03, 7.819, 6.319], [0.044, 4.913, 8.697], [3.026, 1.574, 8.949], [6.584, 3.901, 11.064], [0.336, 0.529, 9.721], [8.516, 5.681, 11.098], [3.507, 1.806, 17.186], [4.617, 9.996, 6.488], [5.6, 1.878, 5.973], [1.66, 4.864, 8.754], [2.139, 3.711, 7.721], [2.832, 3.246, 17.406], [7.6, 8.167, 11.677], [5.335, 3.143, 11.826], [2.478, 8.814, 9.64], [7.954, 4.515, 6.231], [7.223, 6.655, 11.195], [3.749, 8.804, 8.668], [10.024, 2.492, 7.653], [2.183, 3.877, 6.1], [4.998, 2.064, 10.578], [4.959, 3.397, 8.046], [5.212, 5.849, 14.751], [8.187, 4.075, 11.252], [3.728, 3.622, 5.671], [8.817, 10.15, 6.367], [9.662, 0.844, 5.636], [1.021, 2.878, 5.505], [1.15, 9.013, 8.666], [6.336, 6.138, 12.438], [6.499, 6.639, 9.74], [2.187, 6.271, 8.158], [8.665, 3.622, 12.701], [5.58, 6.948, 13.631], [5.723, 0.973, 8.446], [9.725, 8.707, 10.442], [2.631, 10.133, 10.563], [6.803, 7.678, 8.518], [1.872, 5.429, 5.692], [10.202, 9.527, 9.15], [5.679, 7.827, 7.349], [6.444, 8.136, 14.405], [5.149, 3.364, 6.419], [10.038, 2.383, 6.025], [9.385, 9.998, 7.868], [8.171, 4.303, 7.847], [5.798, 0.552, 6.864], [3.976, 3.997, 12.023], [9.48, 3.697, 8.595], [8.848, 3.365, 5.485], [1.745, 2.021, 11.281], [4.233, 8.568, 7.154], [8.985, 9.043, 11.891], [9.023, 3.253, 10.096], [7.244, 10.468, 6.484], [8.555, 5.945, 5.715], [9.135, 7.288, 6.434], [5.868, 2.507, 13.193], [4.572, 2.084, 8.986], [8.223, 7.359, 7.793], [0.26, 7.228, 6.612], [1.817, 6.752, 6.647], [8.934, 8.699, 5.632], [1.891, 1.014, 10.088], [0.832, 1.313, 24.079], [9.882, 4.772, 20.334], [3.426, 3.064, 22.994], [2.563, 10.135, 18.877], [8.675, 6.563, 22.971], [9.165, 1.266, 18.578], [2.31, 4.812, 22.698], [3.419, 6.762, 20.917], [7.555, 4.814, 22.686], [7.88, 9.989, 18.697], [4.797, 3.068, 24.467], [7.239, 10.058, 24.504], [6.091, 1.312, 24.09], [9.188, 10.011, 20.622], [3.427, 6.565, 22.991], [0.98, 6.94, 17.495], [8.673, 10.063, 22.97], [1.984, 3.061, 24.515], [5.492, 10.254, 12.634], [1.099, 8.687, 18.893], [0.544, 0.44, 14.744], [6.092, 4.813, 24.087], [10.042, 3.063, 24.446], [0.836, 4.811, 24.081], [6.681, 8.638, 19.707], [8.341, 4.823, 19.012], [0.36, 5.268, 16.612], [4.837, 1.32, 22.508], [4.837, 8.314, 22.507], [7.24, 6.563, 24.502], [1.982, 6.564, 24.508], [6.753, 0.946, 19.553], [7.556, 8.313, 22.683], [10.084, 1.317, 22.489], [1.981, 8.034, 16.069], [0.468, 3.282, 19.566], [10.084, 8.317, 22.491], [1.292, 3.83, 12.864], [1.88, 8.458, 13.19], [6.093, 8.311, 24.086], [7.977, 7.779, 15.75], [7.24, 3.064, 24.504], [0.836, 8.314, 24.078], [2.737, 6.172, 17.795], [3.425, 10.066, 22.99], [4.796, 10.066, 24.462], [8.485, 0.085, 11.85], [1.981, 10.064, 24.511], [4.747, 8.14, 20.344], [8.781, 6.652, 20.845], [10.189, 1.434, 20.361], [7.406, 9.65, 16.745], [10.043, 6.564, 24.445], [4.796, 6.565, 24.467], [3.484, 2.824, 20.927], [10.208, 8.165, 20.278], [8.736, 2.981, 20.833], [7.42, 6.708, 19.105], [5.698, 3.289, 19.563], [7.5, 2.853, 18.911], [8.673, 3.064, 22.971], [4.908, 1.538, 20.401], [2.308, 1.316, 22.696], [10.084, 4.812, 22.493], [3.883, 10.098, 20.75], [2.311, 8.317, 22.697], [4.834, 4.818, 22.508], [3.952, 8.681, 18.595], [10.04, 10.069, 24.444], [7.555, 1.313, 22.692], [1.386, 0.597, 20.116], [0.769, 9.034, 14.721], [5.517, 6.363, 19.427], [9.915, 3.251, 14.919], [0.5, 6.278, 19.578], [10.493, 5.427, 14.23], [9.973, 7.946, 15.917], [6.999, 6.812, 17.148], [4.095, 1.159, 18.599], [8.267, 6.029, 14.765], [5.669, 0.17, 14.865], [4.347, 7.377, 16.595], [4.632, 1.766, 16.03], [3.552, 4.751, 19.564], [8.979, 8.141, 18.661], [10.405, 1.802, 12.859], [2.213, 0.731, 17.159], [9.712, 8.64, 13.261], [0.373, 2.73, 16.966], [7.514, 2.991, 16.985], [4.313, 9.554, 15.529], [7.04, 3.976, 14.904], [6.327, 10.376, 10.893]]}, "structure_after_r2SCAN": {"cell_angstrom": [10.5, 10.5, 30.0], "elements": "O O O O O Si Si O O O O O O O Si O O Si O O O Si Si Si Si O O Si O O O Si O Si O O O O O O O Si O O O Si O Si O O Si Si O O Si O Si O O Si Si O O O Si O Si O O Si O Si Hf Hf Hf Hf Hf O O O O Hf O O Hf O Hf Hf Hf O O O O Hf O Hf O O O O O O O O O O O O O O O Hf Hf O Hf O Hf O O O Hf O Hf O O O O Hf O Hf O Hf Hf Hf O O O O O O O O O Hf O O O Ac O O O O Ce Ac O Ac O Ac O O Ac O O Ac Ce", "tags": "111011110011111000011110100010110000011011011000010000010010110001100001212121212122212122111222111222212211211212212212111122111111212212212211111111111111111111111", "positions_angstrom": [[4.127, 7.308, 12.808], [2.453, 7.648, 10.743], [2.12, 4.596, 10.239], [6.349, 4.383, 5.967], [6.809, 9.096, 9.32], [2.578, 7.277, 12.336], [2.284, 4.148, 11.816], [2.049, 5.746, 12.465], [3.03, 7.819, 6.319], [0.044, 4.913, 8.697], [2.987, 1.467, 8.718], [6.467, 3.693, 10.799], [0.315, 0.507, 9.794], [8.412, 5.49, 10.968], [2.571, 0.495, 16.719], [4.617, 9.996, 6.488], [5.6, 1.878, 5.973], [1.66, 4.864, 8.754], [2.139, 3.711, 7.721], [1.788, 1.859, 16.993], [7.518, 7.938, 11.609], [5.218, 3.019, 11.659], [2.468, 8.825, 9.653], [7.954, 4.515, 6.231], [7.12, 6.467, 11.068], [3.749, 8.804, 8.668], [10.024, 2.492, 7.653], [2.183, 3.877, 6.1], [4.774, 1.925, 10.494], [4.959, 3.397, 8.046], [4.96, 5.216, 14.351], [8.051, 3.89, 11.093], [3.728, 3.622, 5.671], [8.817, 10.15, 6.367], [9.662, 0.844, 5.636], [1.021, 2.878, 5.505], [1.15, 9.013, 8.666], [6.13, 5.866, 12.159], [6.44, 6.54, 9.604], [2.187, 6.271, 8.158], [8.513, 3.369, 12.504], [5.358, 6.462, 13.434], [5.723, 0.973, 8.446], [9.653, 8.618, 10.347], [2.638, 10.187, 10.529], [6.803, 7.678, 8.518], [1.872, 5.429, 5.692], [10.202, 9.527, 9.15], [5.679, 7.827, 7.349], [6.196, 7.583, 14.31], [5.149, 3.364, 6.419], [10.038, 2.383, 6.025], [9.385, 9.998, 7.868], [8.171, 4.303, 7.847], [5.798, 0.552, 6.864], [3.898, 3.888, 11.96], [9.48, 3.697, 8.595], [8.848, 3.365, 5.485], [1.827, 2.209, 11.029], [4.233, 8.568, 7.154], [8.91, 8.774, 11.82], [8.994, 3.101, 10.008], [7.244, 10.468, 6.484], [8.555, 5.945, 5.715], [9.135, 7.288, 6.434], [5.822, 2.221, 12.886], [4.51, 2.033, 8.892], [8.223, 7.359, 7.793], [0.26, 7.228, 6.612], [1.817, 6.752, 6.647], [8.934, 8.699, 5.632], [1.913, 1.048, 9.965], [-0.008, 0.156, 23.714], [9.052, 3.66, 19.989], [2.586, 1.906, 22.629], [1.771, 8.932, 18.572], [7.834, 5.406, 22.606], [8.322, 0.166, 18.336], [1.47, 3.655, 22.333], [2.62, 5.584, 20.571], [6.715, 3.657, 22.321], [7.087, 8.912, 18.586], [3.957, 1.91, 24.102], [6.399, 8.9, 24.139], [5.251, 0.154, 23.725], [8.371, 8.875, 20.334], [2.587, 5.408, 22.626], [0.354, 5.958, 17.26], [7.832, 8.906, 22.605], [1.143, 1.904, 24.15], [5.395, 9.846, 12.638], [0.259, 7.581, 18.648], [-0.004, 0.074, 14.599], [5.251, 3.656, 23.722], [9.201, 1.906, 24.081], [-0.004, 3.654, 23.716], [5.858, 7.468, 19.419], [7.484, 3.676, 18.687], [-0.836, 4.684, 16.473], [3.996, 0.162, 22.144], [3.997, 7.156, 22.142], [6.4, 5.406, 24.137], [1.142, 5.406, 24.142], [5.903, -0.17, 19.328], [6.716, 7.155, 22.318], [9.243, 0.159, 22.124], [1.252, 6.706, 15.57], [-0.314, 2.19, 19.306], [9.244, 7.16, 22.126], [1.251, 3.553, 12.93], [1.807, 8.301, 13.298], [5.253, 7.154, 23.721], [7.604, 7.033, 15.759], [6.399, 1.907, 24.139], [-0.005, 7.157, 23.713], [1.956, 4.849, 17.367], [2.584, 8.909, 22.625], [3.955, 8.909, 24.097], [8.385, -0.18, 11.88], [1.141, 8.907, 24.146], [3.928, 6.945, 19.969], [7.923, 5.513, 20.482], [9.422, 0.365, 20.03], [6.678, 8.791, 16.626], [9.202, 5.407, 24.08], [3.956, 5.408, 24.102], [2.621, 1.629, 20.579], [9.362, 6.992, 19.967], [7.891, 1.86, 20.486], [6.606, 5.565, 18.709], [4.805, 2.103, 19.088], [6.681, 1.725, 18.566], [7.833, 1.907, 22.606], [4.024, 0.377, 19.995], [1.468, 0.158, 22.331], [9.244, 3.654, 22.128], [3.053, 8.922, 20.365], [1.471, 7.16, 22.332], [3.994, 3.661, 22.143], [3.008, 7.386, 18.274], [9.2, 8.912, 24.079], [6.715, 0.156, 22.327], [0.583, -0.495, 19.704], [0.457, 8.656, 14.764], [4.671, 5.234, 18.91], [9.434, 2.729, 14.642], [-0.247, 5.169, 19.396], [10.246, 5.134, 14.006], [9.452, 7.76, 15.842], [6.414, 5.687, 16.756], [3.196, -0.041, 18.172], [7.958, 5.653, 14.4], [5.183, -0.885, 14.97], [3.702, 6.082, 16.283], [3.705, 0.594, 15.597], [2.654, 3.558, 19.225], [8.158, 7.035, 18.295], [10.309, 1.556, 12.633], [1.47, -0.808, 16.611], [9.698, 8.226, 13.086], [-0.598, 1.648, 16.562], [6.909, 1.848, 16.643], [3.877, 8.386, 15.622], [6.954, 3.46, 14.718], [6.256, 10.319, 11.015]]}, "run_times": ["melt and quench of 2 cells with the learned potential PET-MAD, 64 runs (165 atoms): 2,107 to 7,137 s each on 4 vCPUs (AMD EPYC, Intel Xeon).", "r²SCAN relaxation, 128 runs (165 atoms): 450 to 18,720 s each on 16 vCPUs (AMD EPYC, Intel Xeon).", "HSE06 single point, 4 runs (165 atoms): 809 to 3,202 s each on 16 vCPUs (AMD EPYC, Intel Xeon)."]}